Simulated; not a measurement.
{"formula": "RbVCl6", "space_group": "C2/m", "property": "effective masses", "method": {"name": "r²SCAN+rVV10 without spin–orbit coupling or phonons, as the bare bands' conductivity masses, averaged over each edge's carriers at 300 K", "program": "The DFT code and BoltzTraP2 26.3.1"}, "notes": ["A carrier's mass is the harmonic mean over directions.", "The distance to the next band is the least at one k-point, among the states within 0.1 eV of the edge.", "Coordinates of k are in the reciprocal axes of the conventional cell."], "caution": "Some of these results are doubtful; see the notes after them.", "structure": {"cell": {"a": 9.696, "b": 6.893, "c": 8.059, "beta": 124.59}, "sites": [["Rb", "2a", 0, 0, 0], ["V", "2d", 0, 0.5, 0.5], ["Cl", "4i", 0.2772, 0, 0.5144], ["Cl", "8j", 0.122, 0.266, 0.7425]], "relaxed_in": "r²SCAN+rVV10", "starting_structure": "a calculated one from the Alexandria database"}, "values": {"electron_mass_mₑ": 2.9, "electron_masses_by_direction_mₑ": {"at 4° from a": 2.0, "along b": 2.6, "at 4° from the normal to the ab plane": 6.3}, "electron_density_of_states_mass_mₑ": 3.3, "effective_density_of_conduction_states_at_300_K_per_cm3": 1.5e+20, "conduction_bottom_at": "zone-boundary point k = (1, 0, 0)", "distance_to_the_next_conduction_band_eV": 0.0, "hole_mass_mₑ": 2.1, "hole_masses_by_direction_mₑ": {"along b": 1.1, "at 4° from the normal to the ab plane": 3.0, "at 4° from a": 6.3}, "hole_density_of_states_mass_mₑ": 4.2, "effective_density_of_valence_states_at_300_K_per_cm3": 2.1e+20, "valence_top_at": "near k = (0.04, 0, 0.35)", "distance_to_the_next_valence_band_eV": 0.01}, "ground_state": {"method": "r²SCAN+rVV10", "program": "dft", "energy_above_hull_meV_per_atom": 51, "magnetic_order": "none"}, "notes_on_the_results": {"notes": ["The gap of these bands, 0.93 eV, is well under HSE06's with spin–orbit coupling, 1.75, so their edges may be other states than the real ones, or have other shapes.", "The remaining notes are on the crystal's structure and ground state.", "At its size, the gap in r²SCAN+rVV10 is typically 20 to 40% too narrow, by our tests, and can be under half the real one."], "on_the_method": {"known_error": "These bands' gap is far from HSE06's, which our tests don't cover, and a light band's mass can then be off by a factor of two or more."}}, "run_times": {"this_property": ["r²SCAN+rVV10 single point with band energies, 5 runs (8 atoms, 120 k-points): from 8 s (bands at 72 k-points) to 17 s (bands at 266 k-points) on 16 vCPUs (Intel Xeon), summing to 57 s.", "r²SCAN+rVV10 single point with band energies (8 atoms, 120 k-points, bands at 1 k-point): 12 s on 4 vCPUs (Intel Xeon).", "BoltzTraP2, band interpolation and Boltzmann transport (8 atoms, 8 bands, 588 irreducible k-points): 8 s on 4 vCPUs (AMD EPYC).", "Together these used 17 vCPU-minutes."]}}